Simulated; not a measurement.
{"formula": "Fe13Co3", "space_group": "P4/mmm", "property": "magnetic ground state among collinear orders", "method": {"name": "r²SCAN", "program": "dft", "known_error": "On metals of V to Ni other than oxides and halides in our tests, it told rightly whether a magnet has a net moment or is an antiferromagnet in 82 of 96, made strong magnets' net moments 14% too large on average, and gave moments to 13 of 22 that have no magnetic order. Its competing phases and elements may have used one too. Put on one zero, their energies agreed within 0.13 meV per atom in nine of ten, but about one magnetic run in fifty ended in another state."}, "notes": ["The moments are spins alone, and a site's is that within a sphere whose radius is about 0.4 of its atom's shortest bond.", "A label such as Fe1 counts that element's sites, in the structure's order.", "Moments that are too large can reverse the polarisation's sign, as they do in iron.", "r²SCAN puts the magnetic metals Cr, Fe and Co too low in energy beside many of their compounds, so one that has been made can seem unstable, most of all where that element is among its competing phases.", "In our tests r²SCAN made most magnetic metals' net moments too large, a few by over half. A weak moment can be several times too large, and even a large one may not be real."], "caution": "Some of these results are doubtful; see the notes after them.", "structure": {"cell": {"a": 5.689, "c": 5.687}, "sites": [["Fe", "1a", 0, 0, 0], ["Fe", "2e", 0, 0.5, 0.5], ["Fe", "2f", 0, 0.5, 0], ["Fe", "8r", 0.2514, 0.2514, 0.2519], ["Co", "1b", 0, 0, 0.5], ["Co", "1c", 0.5, 0.5, 0], ["Co", "1d", 0.5, 0.5, 0.5]], "relaxed_in": "r²SCAN", "starting_structure": "a calculated one from the Materials Project"}, "values": {"magnetic_order": "ferromagnetic", "kind_of_order_is_decided_in_this_method": true, "net_moment_μB_per_formula_unit": 39.69, "magnetisation_T": 2.51, "site_moments_μB": {"Fe1": 2.76, "Fe2": 2.66, "Fe3": 2.75, "Fe4": 2.84, "Co1": 1.93, "Co2": 1.91, "Co3": 1.91}, "spin_polarisation_at_fermi_level_percent": -48, "list_of_orders": [{"order": "parallel spins", "energy_meV_per_magnetic_atom": 0}, {"order": "parallel spins on Fe2, Fe3, Fe4, Co1, Co2 and Co3 with Fe1 opposed", "energy_meV_per_magnetic_atom": 86}, {"order": "parallel spins on Fe1, Fe2, Fe4, Co1, Co2 and Co3 with Fe3 opposed", "energy_meV_per_magnetic_atom": 188}, {"order": "spins opposed in all of the Co3–Fe4 pairs at 2.45 Å, none of the Fe2–Fe4 pairs at 2.46 Å, none of the Co2–Fe4 pairs at 2.46 Å, none of the Fe3–Fe4 pairs at 2.47 Å and all of the Fe1–Fe4 pairs at 2.48 Å", "energy_meV_per_magnetic_atom": 197}]}, "ground_state": {"method": "r²SCAN", "program": "dft", "energy_above_hull_meV_per_atom": 7}, "notes_on_the_results": {"notes": ["By their coarse meshes of k-points, the list's energies can be several meV off.", "The polarisation is averaged over about 0.1 eV, and is negative since it favours the minority spin.", "This is the lowest state found from 36 collinear starts. The list's distances and energies, per Fe or Co atom, are from rougher runs with fewer k-points, on the structure relaxed from parallel spins. The list leaves out further states, from +188 up."]}}